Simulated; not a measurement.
{"formula": "Fe5Zn3", "space_group": "Cmmm", "property": "magnetic ground state among collinear orders", "method": {"name": "r²SCAN", "program": "dft", "known_error": "On metals of V to Ni other than oxides and halides in our tests, it told rightly whether a magnet has a net moment or is an antiferromagnet in 82 of 96, made strong magnets' net moments 14% too large on average, and gave moments to 13 of 22 that have no magnetic order. Its competing phases and elements may have used one too. Put on one zero, their energies agreed within 0.13 meV per atom in nine of ten, but about one magnetic run in fifty ended in another state."}, "notes": ["The moments are spins alone, and a site's is that within a sphere whose radius is about 0.4 of its atom's shortest bond.", "A label such as Fe1 counts that element's sites, in the structure's order.", "Moments that are too large can reverse the polarisation's sign, as they do in iron.", "r²SCAN puts the magnetic metals Cr, Fe and Co too low in energy beside many of their compounds, so one that has been made can seem unstable, most of all where that element is among its competing phases.", "In our tests r²SCAN made most magnetic metals' net moments too large, a few by over half. A weak moment can be several times too large, and even a large one may not be real."], "caution": "Some of these results are doubtful; see the notes after them.", "values": {"magnetic_order": "ferromagnetic", "kind_of_order_is_decided_in_this_method": true, "net_moment_μB_per_formula_unit": 12.89, "magnetisation_T": 1.52, "site_moments_μB": {"Fe1": 2.81, "Fe2": 2.73, "Fe3": 2.73, "Zn1": -0.07, "Zn2": -0.09}, "spin_polarisation_at_fermi_level_percent": -52, "list_of_orders": [{"order": "parallel spins", "energy_meV_per_magnetic_atom": 0}, {"order": "spins opposed in half of the Fe1–Fe3 pairs at 2.56 Å, none of the Fe2–Fe3 pairs at 2.57 Å and half of the Fe1–Fe2 pairs at 2.63 Å", "energy_meV_per_magnetic_atom": 116}, {"order": "spins opposed in none of the Fe1–Fe3 pairs at 2.56 Å, half of the Fe2–Fe3 pairs at 2.57 Å and half of the Fe1–Fe2 pairs at 2.63 Å", "energy_meV_per_magnetic_atom": 165}, {"order": "spins opposed in all of the Fe1–Fe3 pairs at 2.56 Å, none of the Fe2–Fe3 pairs at 2.57 Å and all of the Fe1–Fe2 pairs at 2.63 Å", "energy_meV_per_magnetic_atom": 218}]}, "structure": {"cell": {"a": 7.532, "b": 7.38, "c": 3.553}, "sites": [["Fe", "2a", 0, 0, 0], ["Fe", "4e", 0.25, 0.25, 0], ["Fe", "4h", 0.2465, 0, 0.5], ["Zn", "2b", 0.5, 0, 0], ["Zn", "4j", 0, 0.2467, 0.5]], "relaxed_in": "r²SCAN", "starting_structure": "a calculated one from the Alexandria database"}, "ground_state": {"method": "r²SCAN", "program": "dft", "energy_above_hull_meV_per_atom": 21}, "notes_on_the_results": {"notes": ["By their coarse meshes of k-points, the list's energies can be several meV off.", "The polarisation is averaged over about 0.1 eV, and is negative since it favours the minority spin.", "This is the lowest state found from 18 collinear starts. The list's distances and energies, per Fe, are from rougher runs with fewer k-points, on the structure relaxed from parallel spins. With the two compared states relaxed and with the full k-points, the best other state lies 108 meV per Fe higher. The list leaves out further states, from +179 up."]}}